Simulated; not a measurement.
{"formula": "Hg2Cr2TaS6", "space_group": "C2/m", "property": "relaxed structure and formation energy", "method": {"name": "r²SCAN+rVV10", "program": "our DFT code", "known_error": "On layered crystals in our tests, it missed measured formation enthalpies by 0.08 eV per atom and volumes by 1.9% on average. Its competing phases and elements may have used any of our builds. Put on one zero, their energies agreed within 0.13 meV per atom in nine of ten, but about one magnetic run in fifty ended in another state."}, "notes": ["A learned potential took the relaxation's first steps, and DFT finished it. No distortion of lower symmetry was looked for, except any that an order of spins or orbitals brings, so the crystal may be unstable against one.", "The values with spin–orbit coupling rest on a further run, with no atom moved and the spins started along c. All the others leave it out. In our tests on six compounds, our DFT code and VASP differed by 0.01 eV per atom on average in the coupling's effect on the formation energy.", "The hull is built from a list of measured and predicted phases of these elements, in the same method. Most of those were relaxed by a learned potential and then loosely by DFT, which in a few left the potential's cell as it was.", "In our tests the cohesive energies of 22 transition metals missed by 0.4 eV per atom on average, and a compound carries its elements' errors in proportion.", "The states at the Fermi level are averaged over about 0.1 eV.", "A label such as S1 counts that element's sites, in the structure's order.", "Our list of phases has no other structure of this formula, so none was compared.", "Without a U, r²SCAN+rVV10 can turn an insulating sulfide or selenide with moments into a metal, as r²SCAN did GaV₄S₈ in our tests, though most such metals had no gap in HSE06 either.", "r²SCAN+rVV10 can give a metal moments that are too large, or that the real one lacks, and can choose the wrong order."], "structure": {"cell": {"a": 5.748, "b": 9.966, "c": 8.728, "beta": 100.89}, "sites": [["Hg", "4g", 0, 0.156, 0], ["Cr", "4h", 0, 0.333, 0.5], ["Ta", "2c", 0, 0, 0.5], ["S", "4i", 0.2931, 0, 0.3322], ["S", "8j", 0.2185, 0.17, 0.6682]], "relaxed_in": "r²SCAN+rVV10", "before_relaxation": {"source": "a calculated one from the Alexandria database", "space_group": "C2/m", "cell": {"a": 5.82, "b": 10.084, "c": 9.403, "beta": 100.38}, "sites": [["Hg", "4g", 0, 0.1638, 0], ["Cr", "4h", 0, 0.3335, 0.5], ["Ta", "2c", 0, 0, 0.5], ["S", "4i", 0.299, 0, 0.3463], ["S", "8j", 0.2164, 0.172, 0.6533]]}}, "values": {"formation_energy_eV_per_atom": -0.773, "energy_above_hull_meV_per_atom": 112, "cohesive_energy_eV_per_atom": 4.03, "band_gap_eV": 0.0, "states_at_fermi_level_per_eV_per_atom": 0.38, "unenhanced_sommerfeld_coefficient_mJ_per_K2_per_mol_of_atoms": 0.89, "density_g_per_cm3": 5.94, "volume_Å3_per_atom": 22.31, "magnetic_order": "antiferromagnetic", "kind_of_order_is_decided_in_this_method": true, "net_moment_μB_per_formula_unit": 0.0, "formation_energy_with_spin_orbit_eV_per_atom": -0.759, "band_gap_with_spin_orbit_eV": 0.0, "states_at_fermi_level_with_spin_orbit_per_eV_per_atom": 0.38, "dimensions_of_bonding": 2, "is_polar": false, "nearest_neighbours_Å": {"Cr–S": 2.38, "Ta–S": 2.43, "Hg–Hg": 3.11}, "neighbours": {"Hg": "3 Hg (1 at 3.11 and 2 at 3.43 Å)", "Cr": "6 S at 2.38 Å [CrS₆ octahedron, angles 87 to 94°]", "Ta": "6 S at 2.43 Å [TaS₆ octahedron]", "S1": "2 Cr at 2.38 Å and 1 Ta at 2.43 Å", "S2": "2 Cr at 2.38 Å and 1 Ta at 2.43 Å"}, "shortest_distances_of_other_pairs_Å": {"Cr–Cr": 3.32, "Cr–Ta": 3.32}, "lowest_mixture_of_other_formulas": [{"formula": "HgCr2S4", "space_group": "Fd-3m", "share_of_atoms": 0.636, "formation_energy_eV_per_atom": -0.862, "structure_is_from": "the Materials Project"}, {"formula": "HgTaS2", "space_group": "C2", "share_of_atoms": 0.364, "formation_energy_eV_per_atom": -0.924, "structure_is_from": "Alexandria"}], "energy_above_that_mixture_meV_per_atom": 112}, "notes_on_the_results": {"notes": ["Through its 6 S, Cr shares edges with 3 Cr and 3 Ta. Through its 6 S, Ta shares edges with 6 Cr. That count leaves out Hg.", "The strongest bonds, judged by their lengths, form layers, and the shortest contact between those is Hg–S at 3.37 Å.", "The formation energy is relative to solid Hg, antiferromagnetic bcc Cr, bcc Ta and orthorhombic S₈.", "Its Fermi level lies about 0.7 eV below a gap of about 0.7 eV, with 1 hole between them for every 11 atoms."]}, "run_times": {"relaxation_and_ground_state": ["The learned potential PET-OMat, first guess at the structure, which DFT may not use (11 atoms): 11 s on 4 vCPUs (AMD EPYC).", "Our DFT code, r²SCAN+rVV10 single point (11 atoms, 45 k-points, spin-polarised): 18 s on 4 vCPUs (Intel Xeon).", "Our DFT code, r²SCAN+rVV10 single point, 30 runs (light settings): from 9 s (11 atoms, 192 k-points) to 56 s (22 atoms, 96 k-points, spin-polarised) on 16 vCPUs (Intel Xeon), summing to 13 min.", "Our DFT code, r²SCAN+rVV10 relaxation, 9 runs (spin-polarised): from 31 s (11 atoms, 196 k-points, 6 steps) to 1.7 min (22 atoms, 192 k-points, 4 steps) on 16 vCPUs (Intel Xeon), summing to 8.1 min.", "Our DFT code, r²SCAN+rVV10 single point with band energies (11 atoms, 375 k-points, bands at 298 k-points, spin-polarised): 2.4 min on 16 vCPUs (Intel Xeon).", "Our DFT code, r²SCAN+rVV10 single point with density of states (11 atoms, 75 k-points, 600-point k-mesh for the density of states, spin-polarised): 33 s on 16 vCPUs (Intel Xeon).", "Our DFT code, r²SCAN+rVV10+SOC single point with density of states (11 atoms, 75 k-points, 600-point k-mesh for the density of states): 2.4 min on 16 vCPUs (Intel Xeon).", "Together these used 7.2 vCPU-hours."]}}